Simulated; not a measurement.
{"formula": "Rb3U3TiS8", "space_group": "R-3m", "property": "electric field gradients and quadrupole couplings", "method": {"name": "r²SCAN+rVV10", "program": "dft", "known_error": "In our tests on 74 crystals, none a known magnet or with a U, 83 quadrupole couplings lay typically 10% from the measured ones, but small ones can be far off, and in four salts with nearly degenerate d orbitals Fe's Mössbauer splittings were mostly 1.6 to 3 times too large."}, "notes": ["The gradients are for atoms at rest. Vzz is the tensor's principal value of largest size. A coupling is the size of eQVzz/h, for the isotope's tabulated quadrupole moment Q (Stone, IAEA, INDC(NDS)-0833, 2021). A site's number counts its element's sites in the structure's order.", "Spin–orbit coupling is left out, which can move the gradients at and beside U. In our tests it moved some heavy elements' by next to nothing, and Bi's in Bi₂Se₃ by over half.", "The gradients are those of the magnetic state, whose order, uneven filling of the orbitals or slight distortion can give a site a gradient or an asymmetry that the structure's symmetry forbids. Where it makes a site's atoms differ, the largest is given. An NQR line leaves out the hyperfine field of that order, which would split it.", "The remaining notes are on the crystal's structure and ground state.", "A partly filled 5f shell has several states in r²SCAN, and a calculation can end in one that is up to 0.1 eV per atom above the lowest, with another gap and another ranking of the magnetic orders.", "The ground state's moments on uranium are the spins alone, without the orbital moments that spin–orbit coupling brings. The real moments on uranium, and their order, may be quite different, or they may vanish.", "r²SCAN puts the filled 5f levels of uranium too high and the empty ones too low, which can close a gap, and then makes its magnetic order unreliable.", "Without a U, r²SCAN+rVV10 can turn an insulating sulfide or selenide with moments into a metal, as r²SCAN did GaV₄S₈ in our tests, though most such metals had no gap in HSE06 either.", "r²SCAN+rVV10 can give a metal moments that are too large, or that the real one lacks, and can choose the wrong order."], "caution": "Some of these results are doubtful; see the notes after them.", "values": {"sites": {"Rb": {"Vzz_1e21_V_per_m2": -6.87, "asymmetry": 0.41, "isotope": "87Rb", "quadrupole_coupling_size_MHz": 22.2, "highest_NQR_line_MHz": 11.4}, "U": {"Vzz_1e21_V_per_m2": null}, "Ti": {"Vzz_1e21_V_per_m2": 2.16, "asymmetry": 0.0, "Vzz_axis": "along c", "isotope": "49Ti", "quadrupole_coupling_size_MHz": 12.9, "highest_NQR_line_MHz": 2.76}, "S1": {"Vzz_1e21_V_per_m2": 0.83, "asymmetry": 0.0, "isotope": "33S", "quadrupole_coupling_size_MHz": 1.4, "highest_NQR_line_MHz": 0.699}, "S2": {"Vzz_1e21_V_per_m2": 2.3, "asymmetry": 0.13, "isotope": "33S", "quadrupole_coupling_size_MHz": 3.87, "highest_NQR_line_MHz": 1.94}}}, "structure": {"cell": {"a": 7.96, "c": 23.199}, "sites": [["Rb", "9d", 0.5, 0, 0.5], ["U", "9e", 0.5, 0, 0], ["Ti", "3a", 0, 0, 0], ["S", "6c", 0, 0, 0.2678], ["S", "18h", 0.1584, 0.8416, 0.0612]], "relaxed_in": "r²SCAN+rVV10", "starting_structure": "a calculated one from the Alexandria database"}, "ground_state": {"method": "r²SCAN+rVV10", "program": "dft", "energy_above_hull_meV_per_atom": 33, "magnetic_order": "ferromagnetic", "kind_of_order_is_decided_in_this_method": false}, "notes_on_the_results": {"notes": ["In 10²¹ V/m², Vzz comes out as +16.2 (asymmetry 0.00) at U. That isn't given as a value, since the f shell may be partly filled, and this calculation can't be relied on for which of its orbitals are filled.", "At Rb, S1 and S2, a coarser mesh of k-points may change the gradient by up to a quarter, or by 0.04 × 10²¹ V/m² where it is small.", "The remaining notes are on the crystal's structure and ground state.", "The magnetic order is undecided, since the lowest states are too close to rank with confidence.", "The Ti ions lie on a symmetry axis and, by a rough count from the net moment, may have their d level partly filled, and no run started from a Jahn–Teller distortion that alternates from ion to ion. So r²SCAN+rVV10 could have missed a gap that needs such a distortion, or an order of the orbitals or charges."]}, "run_times": {"this_property": ["r²SCAN+rVV10 single point with electric field gradients, 2 runs (15 atoms, spin-polarised): 1.7 min (245 k-points) and 3.3 min (448 k-points) on 16 vCPUs (Intel Xeon)."]}}